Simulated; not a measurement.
{"formula": "CuFeF6", "space_group": "R-3", "property": "phonon spectrum", "method": {"name": "harmonic phonons by finite displacements in r²SCAN+U", "program": "The DFT code for the forces and phonopy 4.13 for the interpolation, with our own scripts for the force constants and sums", "known_error": "In our tests of r²SCAN on magnetic insulators, mostly with a U, the highest optical frequency at Γ, without any longitudinal shift, was typically 1% from the measured one and at worst 35% (17 crystals), and the entropy, which lacks the spins' part, up to 22% too low (4)."}, "notes": ["The force constants are from frozen waves at 8 distinct wavevectors, on a superlattice that is at least 14 Å across.", "The LO–TO splitting is from Born charges and ε∞ found by perturbation theory with PBEsol+U, on the crystal as relaxed in PBEsol+U, with a U of 7 eV on Cu and 3.5 eV on Fe, so the longitudinal modes and the highest frequency are less sure than the rest.", "The optical frequencies at Γ are without the shift of the longitudinal modes.", "The sums over the modes are given whether or not the crystal survives to each temperature, and leave out anharmonicity, thermal expansion and the spins' part.", "The forces are those of its calculated ferrimagnetic order at 0 K.", "An instability between the calculated wavevectors could be missed, as could a weak one to a uniform strain.", "The Debye temperature is that of a Debye spectrum with the same mean frequency, and can lie far from the usual one, which rests on the sound waves.", "The dispersion's lines are in the reciprocal axes of the conventional cell, and run from Γ up to the wave that doubles the primitive cell. A point with * is interpolated, which is least sure for the lowest branches, and can make a real mode imaginary. At ζ = 0 the longitudinal modes have their shift for that direction.", "Wavevectors q are in the reciprocal axes of the conventional cell.", "The remaining notes are on the crystal's structure and ground state.", "r²SCAN+U can choose the wrong magnetic order, or give one to a crystal that really has none."], "caution": "The crystal's structure or ground state is in some doubt; see the notes after the results.", "structure": {"cell": {"a": 4.998, "c": 13.205}, "sites": [["Cu", "3a", 0, 0, 0], ["Fe", "3b", 0, 0, 0.5], ["F", "18f", 0.0036, 0.3873, 0.7494]], "relaxed_in": "r²SCAN+U (U = 2.5 eV on Fe)", "starting_structure": "a calculated one from the Alexandria database"}, "values": {"has_imaginary_modes": false, "highest_frequency_cm-1": 611, "optical_frequencies_at_gamma_cm-1": [129, 129, 189, 189, 211, 214, 236, 236, 241, 280, 305, 305, 375, 375, 380, 452, 452, 516, 525, 525, 581], "highest_longitudinal_frequency_at_gamma_cm-1": 593, "frequencies_at_zone_boundary_cm-1": {"q = (0, 1/2, 1)": [84, 85, 136, 139, 174, 176, 187, 200, 208, 218, 238, 247, 253, 256, 307, 389, 396, 424, 453, 514, 517, 522, 527, 557], "q = (1/2, 0, 1/2)": [106, 119, 129, 136, 152, 176, 189, 192, 227, 238, 254, 266, 297, 304, 311, 326, 349, 349, 494, 495, 500, 502, 604, 605], "q = (0, 0, 3/2)": [121, 121, 132, 132, 162, 176, 211, 211, 226, 226, 234, 237, 312, 312, 326, 326, 336, 338, 494, 494, 502, 502, 605, 611]}, "dispersion_cm-1": {"(ζ, 0, 0)": {"ζ = 0": [0, 0, 0, 129, 129, 189, 191, 211, 214, 236, 241, 258, 280, 305, 305, 375, 380, 382, 452, 452, 516, 525, 581, 593], "ζ = 3/8*": [83, 93, 120, 140, 148, 175, 187, 205, 218, 233, 259, 267, 270, 300, 310, 335, 364, 375, 473, 489, 507, 517, 593, 598], "ζ = 3/4": [81, 113, 128, 144, 157, 180, 189, 204, 221, 230, 239, 249, 285, 304, 316, 334, 342, 397, 470, 494, 502, 519, 590, 598], "ζ = 9/8*": [83, 95, 126, 139, 145, 190, 199, 205, 218, 230, 235, 255, 292, 299, 310, 336, 363, 370, 473, 490, 508, 516, 595, 601], "ζ = 3/2": [84, 85, 136, 139, 174, 176, 187, 200, 208, 218, 238, 247, 253, 256, 307, 389, 396, 424, 453, 514, 517, 522, 527, 557]}, "(ζ, ζ, 0)": {"ζ = 0": [0, 0, 0, 129, 129, 189, 191, 211, 214, 236, 241, 258, 280, 305, 305, 375, 380, 382, 452, 452, 516, 525, 581, 593], "ζ = 1/6*": [54, 91, 94, 136, 141, 183, 188, 212, 215, 227, 255, 273, 277, 301, 319, 340, 345, 393, 463, 480, 511, 521, 590, 600], "ζ = 1/4": [83, 117, 124, 146, 147, 173, 184, 194, 214, 238, 259, 264, 272, 305, 314, 319, 353, 401, 470, 494, 500, 519, 590, 595], "ζ = 1/3*": [108, 120, 127, 146, 157, 167, 182, 191, 212, 241, 247, 253, 267, 289, 298, 341, 376, 410, 480, 482, 508, 517, 579, 582], "ζ = 1/2": [84, 85, 136, 139, 174, 176, 187, 200, 208, 218, 238, 247, 253, 256, 307, 389, 396, 424, 453, 514, 517, 522, 527, 557]}, "(0, 0, ζ)": {"ζ = 0": [0, 0, 0, 129, 129, 189, 189, 211, 221, 236, 236, 262, 280, 305, 305, 375, 375, 381, 452, 452, 525, 525, 581, 592], "ζ = 3/8*": [33, 33, 47, 132, 132, 191, 191, 206, 219, 238, 238, 274, 277, 303, 303, 368, 368, 378, 459, 459, 523, 523, 585, 595], "ζ = 3/4*": [68, 68, 94, 137, 137, 195, 195, 202, 215, 239, 239, 268, 296, 302, 302, 352, 352, 368, 472, 472, 517, 517, 593, 602], "ζ = 9/8*": [101, 101, 135, 138, 138, 191, 203, 203, 221, 234, 234, 253, 306, 306, 318, 336, 336, 354, 486, 486, 509, 509, 601, 608], "ζ = 3/2": [121, 121, 132, 132, 162, 176, 211, 211, 226, 226, 234, 237, 312, 312, 326, 326, 336, 338, 494, 494, 502, 502, 605, 611]}}, "density_of_states": {"bin_width_cm-1": 40, "percent_of_modes": [0, 2, 7, 11, 10, 13, 10, 8, 5, 6, 1, 4, 12, 1, 7, 1]}, "mean_frequency_cm-1": 302, "mean_frequency_by_element_cm-1": {"Cu": 285, "Fe": 281, "F": 309}, "debye_temperature_of_the_mean_frequency_K": 580, "widest_gap_cm-1": 28, "branch_groups": [{"branches": 18, "range_cm-1": [0, 424], "kinetic_energy_percent": {"F": 71, "Fe": 15, "Cu": 14}}, {"branches": 6, "range_cm-1": [452, 611], "kinetic_energy_percent": {"F": 86}}], "zero_point_energy_meV_per_atom": 56.2, "vibrational_free_energy_meV_per_atom": {"50 K": 56, "100 K": 55, "200 K": 45, "298 K": 26, "600 K": -68, "1000 K": -249}, "vibrational_entropy_J_per_K_mol_atoms": {"50 K": 1.1, "100 K": 5.0, "200 K": 14.0, "298 K": 21.6, "600 K": 37.2, "1000 K": 49.5}, "isochoric_heat_capacity_J_per_K_mol_atoms": {"50 K": 2.8, "100 K": 9.0, "200 K": 17.0, "298 K": 20.5, "600 K": 23.7, "1000 K": 24.5}, "isochoric_specific_heat_at_298_K_J_per_g_K": 0.702, "mean_on_site_force_constant_N_per_m": {"Cu": 382, "Fe": 322, "F": 134}, "rms_displacement_along_one_axis_at_298_K_Å": {"Cu": 0.072, "Fe": 0.074, "F": 0.104}, "rms_displacement_along_one_axis_at_0_K_Å": {"Cu": 0.037, "Fe": 0.039, "F": 0.062}, "rms_displacement_by_axis_at_298_K_Å": {"Cu": {"c": 0.069, "perpendicular to c": 0.073}, "Fe": {"c": 0.071, "perpendicular to c": 0.076}, "F": {"c": 0.106, "perpendicular to c": 0.103}}}, "ground_state": {"method": "r²SCAN+U", "program": "dft", "energy_above_hull_meV_per_atom": 0, "magnetic_order": "ferrimagnetic"}, "notes_on_the_results": {"notes": ["The zone's boundary is listed only where a wave doubles the cell. The softest mode there has 42% of its kinetic energy on F, 32% on Cu and 26% on Fe. F moves furthest.", "The remaining notes are on the crystal's structure and ground state.", "The crystal has moments on Cu, which has no U, and in our tests on such compounds the gap in r²SCAN+U was typically a third of HSE06's."]}, "run_times": {"this_property": ["r²SCAN+U single point, 91 runs (spin-polarised): from 10 s (8 atoms, 288 k-points) to 2.8 min (32 atoms, 72 k-points) on 16 vCPUs, summing to 83 min.", "PBEsol+U single point, 3 runs (8 atoms, spin-polarised): from 5 s (98 k-points) to 13 s (8×8×8 k-mesh) on 4 vCPUs (AMD EPYC), summing to 28 s.", "PBEsol+U relaxation, 2 runs (8 atoms, spin-polarised): 11 s (98 k-points, 6 steps) and 11 s (6×6×6 k-mesh, 2 steps) on 4 vCPUs (AMD EPYC).", "PBEsol+U single point with band energies (8 atoms, 432 k-points, bands at 250 k-points, spin-polarised): 9 s on 16 vCPUs (AMD EPYC).", "PBEsol+U single point with band energies, 2 runs (8 atoms, 432 k-points, spin-polarised): 11 s (bands at 15 k-points) and 15 s (bands at 57 k-points) on 4 vCPUs (AMD EPYC).", "PBEsol+U DFPT permittivity and Born charges with their ground state (8 atoms, 6×6×6 k-mesh, further k-points of its own for the field's response, spin-polarised): 42 s on 16 vCPUs (AMD EPYC).", "phonopy, phonon spectrum and thermal properties from given force constants (8 atoms): 4 s on 4 vCPUs (AMD EPYC).", "phonopy, phonon density of states from given force constants (8 atoms): 2 s on 4 vCPUs (AMD EPYC).", "phonopy, phonon dispersion from given force constants (8 atoms): 2 s on 4 vCPUs (AMD EPYC).", "Together these used 22 vCPU-hours."]}}